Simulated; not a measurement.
{"formula": "RbLi2Sb", "space_group": "Pmmn", "property": "spin–orbit splittings at the band edges", "method": {"name": "r²SCAN with spin–orbit coupling", "program": "dft", "known_error": "In our tests on 11 semiconductors with no atom heavier than tellurium, r²SCAN's split-off energies were typically 5% under the measured ones (in Carrier and Wei, arXiv:cond-mat/0403409), while its gaps are usually too narrow, and its spin splittings have had only one test against measurement (Sakano et al., arXiv:1205.3005)."}, "notes": ["The bands, and so the gap, were made self-consistent with spin–orbit coupling, with no atom moved.", "The crystal has an inversion, which with time reversal keeps every level twofold, so no band's spins are split.", "The remaining notes are on the crystal's structure and ground state.", "The gap in r²SCAN+rVV10 is typically 20 to 30% too narrow, by our tests."], "values": {"r²SCAN_gap_without_the_coupling_eV": 1.28, "r²SCAN_gap_with_the_coupling_eV": 1.23, "valence_top_at": "Γ", "conduction_bottom_at": "Γ", "valence_spin_splitting_meV": 0, "valence_spin_splitting_coefficient_α_eV_Å": 0, "conduction_spin_splitting_meV": 0, "conduction_spin_splitting_coefficient_α_eV_Å": 0}, "structure": {"origin_choice": 2, "cell": {"a": 4.773, "b": 7.313, "c": 6.666}, "sites": [["Rb", "2a", 0.25, 0.25, 0.1074], ["Li", "4e", 0.25, 0.0587, 0.5922], ["Sb", "2b", 0.25, 0.75, 0.3447]], "relaxed_in": "r²SCAN+rVV10", "starting_structure": "a calculated one, made by putting other elements into a structure from the Materials Project or the Crystallography Open Database and relaxing it with the learned potential PET-OMat"}, "ground_state": {"method": "r²SCAN+rVV10", "program": "dft", "energy_above_hull_meV_per_atom": 0, "magnetic_order": "none"}, "notes_on_the_results": {"notes": ["Without the coupling, neither edge is a threefold level that lies clear of the other bands, so no split-off energy is given."]}, "run_times": {"this_property": ["r²SCAN single point, 2 runs (8 atoms): 5 s (48 k-points) and 8 s (180 k-points) on 4 vCPUs (AMD EPYC).", "r²SCAN single point with band energies, 2 runs (8 atoms, 48 k-points): 5 s (bands at 4 k-points) and 8 s (bands at 72 k-points) on 4 vCPUs (AMD EPYC).", "r²SCAN+SOC single point with band energies (8 atoms, 48 k-points, with a search for the band edges over many further k-points): 7 s on 16 vCPUs (AMD EPYC).", "Together these used 3.6 vCPU-minutes."]}}